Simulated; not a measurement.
{"formula": "Cu6Zn5Ga", "space_group": "Cmmm", "property": "plasma frequency and Fermi velocity", "method": {"name": "r²SCAN", "program": "The DFT code and BoltzTraP2 26.3.1", "known_error": "In our tests on 28 metals, its plasma frequencies missed the measured ones by 13% in the median and were mostly too high, most of all in the magnets Fe and FeSn, at 1.7 and 2.6 times the measured."}, "notes": ["BoltzTraP2 interpolated the bands from 11616 irreducible k-points. The sums over the Fermi surface are at 300 K, without spin–orbit coupling. The plasma frequency is Drude's, unscreened. All electrons are taken to have one mean free path λ, which isn't calculated. Correlations that make electrons heavier are left out."], "structure": {"cell": {"a": 4.14, "b": 12.425, "c": 5.845}, "sites": [["Cu", "4k", 0, 0, 0.2511], ["Cu", "8n", 0, 0.3339, 0.2489], ["Zn", "2b", 0.5, 0, 0], ["Zn", "4i", 0, 0.167, 0], ["Zn", "4j", 0, 0.1691, 0.5], ["Ga", "2c", 0.5, 0, 0.5]], "relaxed_in": "r²SCAN", "starting_structure": "a calculated one from the Alexandria database"}, "values": {"plasma_frequency_eV": 8.79, "rms_fermi_velocity_1e5_m_per_s": 13.1, "resistivity_times_mean_free_path_1e-16_ohm_m2": 8.45, "lowest_plasma_frequency_eV": 8.63, "highest_plasma_frequency_eV": 9.08, "resistivity_times_mean_free_path_along_best_axis_1e-16_ohm_m2": 7.86, "resistivity_times_mean_free_path_along_worst_axis_1e-16_ohm_m2": 8.83}, "ground_state": {"method": "r²SCAN", "program": "dft", "energy_above_hull_meV_per_atom": 13, "magnetic_order": "none"}, "notes_on_the_results": {"notes": ["The plasma frequency is 9.08 eV along a, 8.67 along c and 8.63 along b, with a root mean square of 8.79. On their own k-mesh, these sums have 0.22 states per eV and atom at the Fermi level.", "The resistivity times λ is 7.86 × 10⁻¹⁶ Ω m² along a, 8.74 along c and 8.83 along b, with a harmonic mean of 8.45."]}, "run_times": {"this_property": ["r²SCAN single point with band energies, 27 runs (12 atoms, 320 k-points): from 12 s (bands at 99 k-points) to 34 s (bands at 968 k-points) on 16 vCPUs (AMD EPYC), summing to 11 min.", "BoltzTraP2, band interpolation and Boltzmann transport, 4 runs (12 atoms): from 20 s (7 bands, 99 irreducible k-points) to 46 s (8 bands, 1,576 irreducible k-points) on 4 vCPUs (AMD EPYC), summing to 1.9 min.", "BoltzTraP2, band interpolation and Boltzmann transport, 2 runs (12 atoms, 8 bands): 65 s (4,232 irreducible k-points) and 8.9 min (11,616 irreducible k-points) on 32 vCPUs (AMD EPYC).", "Together these used 8.4 vCPU-hours."]}}